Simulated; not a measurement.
{"formula": "PtSe2", "space_group": "P-3m1", "property": "shifts of the vibrations at Γ with pressure", "method": {"name": "harmonic modes at Γ, from force constants by displacements in r²SCAN+rVV10, in cells with 2% less and more volume, with the shape and atoms relaxed", "program": "The DFT code, with our own scripts for the modes and their slopes", "known_error": "In our only test on a metal, Sb, the slope was nearly twice the measured one, while in 14 insulators without moments, half of 62 measured slopes, all under 10 cm⁻¹ per GPa, were met within 0.4."}, "notes": ["A Grüneisen parameter is −d ln ν/d ln V, and a slope is that times the frequency over the bulk modulus, both at zero pressure and 0 K.", "In our tests, two codes' Grüneisen parameters differed by up to 0.15 for lines above 170 cm⁻¹, and mostly by up to 0.4 for those from 90 to 150, and none under 90 was compared.", "The k-points can move a metal's low modes far: in our tests a denser mesh raised one by half in one metal, and made a large imaginary one real in another.", "The values leave out spin–orbit coupling."], "caution": "Some of these results are doubtful; see the notes after them.", "structure": {"cell": {"a": 3.729, "c": 5.271}, "sites": [["Pt", "1a", 0, 0, 0], ["Se", "2d", "1/3", "2/3", 0.2464]], "relaxed_in": "r²SCAN+rVV10", "starting_structure": "a measured one from the Crystallography Open Database"}, "values": {"highest_mode_slope_cm-1_per_GPa": -1.8, "highest_mode_gruneisen_parameter": -0.17, "least_gruneisen_parameter_of_modes_from_50_cm-1": -0.22, "modes": [{"frequency_cm-1": 177, "symmetry": "Eg", "allowed_in": "Raman", "gruneisen_parameter": -0.22, "slope_cm-1_per_GPa": -1.8, "kinetic_energy_and_motion": "Se 100%"}, {"frequency_cm-1": 207, "symmetry": "A1g", "allowed_in": "Raman", "gruneisen_parameter": 0.21, "slope_cm-1_per_GPa": 2.1, "kinetic_energy_and_motion": "Se 100%"}, {"frequency_cm-1": 214, "symmetry": "Eu", "allowed_in": "infrared", "gruneisen_parameter": 0.0, "slope_cm-1_per_GPa": 0.0, "kinetic_energy_and_motion": "Se 55%, Pt 45%; stretches Pt–Se"}, {"frequency_cm-1": 228, "symmetry": "A2u", "allowed_in": "infrared", "gruneisen_parameter": -0.17, "slope_cm-1_per_GPa": -1.8, "kinetic_energy_and_motion": "Se 55%, Pt 45%"}], "bulk_modulus_GPa": 21, "percent_change_of_axes_for_1_percent_of_volume": {"a": -0.06, "c": 1.11}}, "ground_state": {"method": "r²SCAN+rVV10", "program": "dft", "energy_above_hull_meV_per_atom": 0, "magnetic_order": "none"}, "notes_on_the_results": {"notes": ["If it's really a metal, free electrons largely hide the infrared lines.", "A separate calculation of its harmonic spectrum, by frozen waves, found no imaginary mode at its own wavevectors."]}, "run_times": {"this_property": ["r²SCAN+rVV10 relaxation in a fixed cell, 5 runs (3 atoms, 3,888 k-points): from 6 s (1 step) to 63 s (3 steps) on 16 vCPUs, summing to 2.2 min.", "r²SCAN+rVV10 finite-difference Γ-point phonons with their ground state, 3 runs (3 atoms, 3,900 k-points): 28 to 61 s each on 16 vCPUs, summing to 2.5 min.", "Together these used 74 vCPU-minutes."]}}